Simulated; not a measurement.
{"formula": "Ti6Fe5", "space_group": "Immm", "property": "orbital make-up of the electronic states", "method": {"name": "r²SCAN, with Löwdin's projections of the states", "program": "our DFT code", "known_error": "In our tests on 61 crystals, our DFT code and VASP agreed within 0.05 eV on a centre and 1 point on a share nine times in ten, but another choice of orbitals often changes a share by 10 to 60% of itself, and typically moves a centre by 0.1 eV, or by 0.3 for an early metal's d and 0.7 for a metal's p."}, "notes": ["Our DFT code projects the states on free atoms' orbitals, made orthogonal by Löwdin's method, and our own script averages over energy, so counts and shares are approximate.", "A shell's centre is the mean energy of the middle 80% of its filled states, over all its element's atoms, and its marks are the means around their 10% and 90% points. Its count includes its share of the bonds, so a formally empty shell has one too.", "Energies are from the Fermi level, and states are counted down to −12 eV, or −17 for Ti 3d. A shell may have gaps between its marks, so its centre is a mean and needn't be a level. Weight in a distant band can pull a mark far out, and the centre too.", "Densities of states are of both spins, and are converged to about 5%, except beside narrow peaks and in dips. Those at the Fermi level are averaged over about 0.1 eV, so beside a steep edge they take in its tail.", "The rest of the states lies in shells that aren't named, such as most elements' outer s, or in no orbital, as between the atoms. Most metals' empty p shells aren't projected on, so their neighbours' counts and shares take in part of that weight.", "The remaining notes are on the crystal's structure and ground state.", "r²SCAN puts the magnetic metals Cr, Fe and Co too low in energy beside many of their compounds, so one that has been made can seem unstable, most of all where that element is among its competing phases."], "values": {"filled_shells": {"Ti 3d": {"electrons_per_atom": 2.9, "centre_eV": -1.95, "lower_mark_eV": -3.5, "upper_mark_eV": -0.6}, "Fe 3d": {"electrons_per_atom": 7.0, "centre_eV": -1.73, "lower_mark_eV": -3.0, "upper_mark_eV": -0.8}}, "states_at_the_fermi_level_per_eV_per_atom": 0.4, "mean_states_per_eV_per_atom_in_ranges_from_the_fermi_level": {"−1.5 to 0 eV": 1.41, "−0.3 to 0 eV": 0.47, "0 to 0.3 eV": 0.39, "0 to 1.5 eV": 0.95}, "shares_at_the_fermi_level_percent": {"Ti 3d": 45, "Fe 3d": 28, "the rest": 26}, "states_at_the_fermi_level_per_eV_per_atom_of_its_element": {"Ti 3d": 0.33, "Fe 3d": 0.25}}, "structure": {"cell": {"a": 4.135, "b": 5.801, "c": 12.41}, "sites": [["Ti", "4g", 0, 0.2574, 0], ["Ti", "8l", 0, 0.2446, 0.3364], ["Fe", "2b", 0, 0.5, 0.5], ["Fe", "4i", 0, 0, 0.1648], ["Fe", "4j", 0.5, 0, 0.3275]], "relaxed_in": "r²SCAN", "starting_structure": "a calculated one from the Alexandria database"}, "ground_state": {"method": "r²SCAN", "program": "our DFT code", "energy_above_hull_meV_per_atom": 109, "magnetic_order": "none"}, "notes_on_the_results": {"notes": ["Within 1.5 eV of the Fermi level the density of states, per eV and atom and averaged over about 0.1 eV, is highest (2.28) at +1.40 eV. Within 1.5 eV of the Fermi level it is lowest (0.33) at +0.40 eV."]}, "run_times": {"this_property": ["Our DFT code, r²SCAN single point with density of states (11 atoms, 9×9×9 k-mesh, 17×17×17 k-mesh for the density of states): 82 s on 16 vCPUs (Intel Xeon)."]}}